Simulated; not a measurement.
{"formula": "Ta2CuZn", "space_group": "P4mm", "property": "Bader charges", "method": {"name": "r²SCAN, with Bader's analysis of the density", "program": "our DFT code", "known_error": "In our tests on over 100 crystals, our DFT code's and VASP's mean charges of an element differed by 0.01 e in the median, and by about 0.3 e at most, in perchlorates, where our DFT code's match a calculation with all the electrons."}, "notes": ["Sites are numbered by element in the order of the structure's list, and are given only where an element's atoms differ by 0.05 e or more.", "A Bader charge is not an oxidation state: in a salt it's usually smaller, and in an alloy it also counts how the atoms share the space.", "Our own script averages the atoms' charges, and gives any maximum of the density on a bond between two like atoms of a non-metal or metalloid to those atoms.", "Electrons between the atoms, as in an electride, count as an atom's unless the density has a maximum there.", "The values leave out spin–orbit coupling."], "structure": {"cell": {"a": 2.798, "c": 7.824}, "sites": [["Ta", "1a", 0, 0, 0], ["Ta", "1b", 0.5, 0.5, 0.2962], ["Cu", "1a", 0, 0, 0.5399], ["Zn", "1b", 0.5, 0.5, 0.7407]], "relaxed_in": "r²SCAN", "starting_structure": "a calculated one from the Alexandria database"}, "values": {"mean_charges_e": {"Ta": 0.34, "Cu": -0.48, "Zn": -0.21}, "charges_of_unlike_sites_e": {"Ta1": 0.28, "Ta2": 0.41}, "mean_basin_volumes_Å3": {"Ta": 17.0, "Cu": 13.6, "Zn": 13.7}}, "ground_state": {"method": "r²SCAN", "program": "our DFT code", "energy_above_hull_meV_per_atom": 65, "magnetic_order": "none"}, "run_times": {"this_property": ["Our DFT code, r²SCAN single point with Bader charges (4 atoms, 3,468 k-points): 32 s on 4 vCPUs (AMD EPYC)."]}}